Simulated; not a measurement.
{"formula": "Ba2ZrS4", "space_group": "I4/mmm", "property": "point defect", "of": {"defect": "Nb on Zr's site"}, "method": {"name": "DD-RSH-CAM supercell at one k-point, with the atoms held where r²SCAN+rVV10 left them after a search in PBEsol, and corrected for its size", "program": "VASP 6.6.1, with our DFT code for the band gap and the permittivities, and pydefect 0.10.1 for the correction", "known_error": "Seventeen donors' levels were 0.19 eV from measured ones on average, but the six deeper than 0.1 eV were 0.4 off and the worst 1.7."}, "notes": ["Charges from +1 to −1 were calculated, in a supercell of 56 atoms whose images lie 9.9 Å apart. There, at one mean-value k-point, away from Γ, VASP relaxed twelve defect structures with PBEsol, and then, with r²SCAN+rVV10, the best at each charge that the defect held. A relaxation stops, often at its first step in the second functional, once it is predicted to gain under 4 meV more in the first or 8 meV in the second, and that gain is counted. One that runs out of steps may have up to 50 meV left. The size correction (after Kumagai and Oba) uses a static permittivity of 17 to 47 by axis.", "VASP then ran DD-RSH-CAM on four of the defect's structures and on the perfect cell, with the atoms held. Those are the states that were stable in r²SCAN or might become so, with any other spin that lay lowest in PBEsol but that neither of the two could hold, and the hybrid hasn't tested any other charge. The valence-band top is the perfect cell's highest level, moved by r²SCAN's step from its k-point to the true top, and the gap of 1.7 eV is DD-RSH-CAM's by our DFT code. DD-RSH-CAM's share of exact exchange falls from 100% at short range to 16% at long range, which is the inverse of the crystal's electronic permittivity, and is half way between at 0.4 Å. Where a band edge is made of d levels whose shell isn't full, DD-RSH-CAM's gap can be far too wide: by 1 to 3 eV in the monoxides from MnO to NiO (Liu et al., 2020, J. Phys.: Condens. Matter 32, 015502). In our tests it is 0.7 eV too wide in TiO₂, whose shell is empty, and in LiCoO₂, whose cobalt has no moment, it is 6.5 eV where HSE06 gives 4.2.", "Where Nb has a partly filled d or f shell, its levels are less sure, since its structures and spins come from semilocal functionals, and a hybrid too can misplace such a shell.", "Only the nearest neighbours are listed, so longer bonds may be left out."], "caution": "Some of these results are doubtful; see the notes after them.", "values": {"host_band_gap_eV": 1.72, "stable_charges": [1, 0], "further_charges_may_be_stable": true, "transition_levels": [{"charges": "+1/0", "above_valence_band_eV": 1.25, "below_conduction_band_eV": 0.47}]}, "structure": {"cell": {"a": 4.959, "c": 15.761}, "sites": [["Ba", "4e", 0, 0, 0.3582], ["Zr", "2a", 0, 0, 0], ["S", "4c", 0, 0.5, 0], ["S", "4e", 0, 0, 0.1636]], "relaxed_in": "r²SCAN+rVV10", "starting_structure": "a calculated one from the Materials Project"}, "ground_state": {"method": "r²SCAN+rVV10", "program": "our DFT code", "energy_above_hull_meV_per_atom": 0, "magnetic_order": "none"}, "notes_on_the_results": {"notes": ["The perfect crystal gains by a distortion that a defect or a carrier set off in another calculation, so it is probably unstable at 0 K, and these numbers are for the undistorted form.", "As the Fermi level rises through the gap, the defect's charge goes from +1 to 0. (+1/0) lies 1.25 eV above the valence-band top and 0.47 eV below the conduction-band bottom. No negative state was found to be stable in the gap (but no starting structure put a second electron into the first one's distortion).", "Counting from the valence-band top, the study from r²SCAN+rVV10's energies, in HSE06's gap of 1.4 eV, has (+1/0) at 0.98 eV. That puts (+1/0) 0.37 eV below HSE06's conduction-band bottom. That study's energy at a charge of 0 isn't plain r²SCAN's, whose self-interaction tends to spread a carrier. The trapped electron's energy is taken from its orbital, as calculated in the same structure without that carrier.", "At a charge of +1, it has 6 S at 2.33 to 2.55 Å, where Zr had 6 S at 2.48 to 2.58 Å. At a charge of 0, with one unpaired electron and 78% of the atoms' spin on one Nb, it has 6 S at 2.43 to 2.50 Å, where Zr had 6 S at 2.48 to 2.58 Å.", "With self-interaction taken out, the study in r²SCAN traps an electron 0.37 eV from the conduction-band bottom, at a charge of 0. Methods can differ by half an eV or more on such a carrier, even on one structure.", "The remaining notes are on the crystal's structure and ground state.", "At its size, the gap in r²SCAN+rVV10 is typically 20 to 40% too narrow, by our tests, and can be under half the real one."]}, "run_times": {"this_property": ["Our DFT code, r²SCAN DFPT permittivity and Born charges with their ground state (7 atoms, 147 k-points, 1,176-point k-mesh for the density and further k-points of its own for the field's response): 36 s on 16 vCPUs (AMD EPYC).", "Our DFT code, RPA@r²SCAN dielectric matrix at one q-point with its ground state (7 atoms, 9 k-points, 809 empty bands, 150 eV screening cutoff): 16 s on 16 vCPUs (AMD EPYC).", "Our DFT code, DD-RSH-CAM single point (7 atoms, 72 k-points): 25 s on 16 vCPUs (AMD EPYC).", "Our DFT code, DD-RSH-CAM's screened stand-in single point with band energies (7 atoms, 72 k-points, bands at 1 k-point): 35 s on 16 vCPUs (AMD EPYC).", "Our DFT code, r²SCAN single point, 2 runs (7 atoms): 6 s (75 k-points) and 11 s (243 k-points) on 4 vCPUs (AMD EPYC).", "Our DFT code, r²SCAN single point with band energies, 3 runs (7 atoms, 147 k-points): from 7 s (bands at 4 k-points) to 12 s (bands at 66 k-points) on 4 vCPUs (AMD EPYC), summing to 28 s.", "Our DFT code, HSE06 single point with band energies (7 atoms, 72 k-points, bands at 1 k-point): 32 s on 16 vCPUs (AMD EPYC).", "Our DFT code, r²SCAN DFPT Γ-point phonons, permittivity and Born charges with their ground state (7 atoms, 147 k-points, 1,176-point k-mesh for the density and further k-points of its own for the field's response): 52 s on 16 vCPUs (AMD EPYC).", "Our DFT code, r²SCAN DFPT Γ-point phonons with their ground state (7 atoms, 512 k-points): 44 s on 16 vCPUs (AMD EPYC).", "pydefect, finite-size charge corrections, 20 runs: 2 to 4 s each on 4 vCPUs (AMD EPYC), summing to 57 s.", "Its runs, timed or not, include those on the perfect crystal, and the semilocal search for the defect's structures."]}}